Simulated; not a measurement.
{"material": "amorphous SiO₂/largely crystalline HfO₂ with an oxide layer of 75% Ca and 25% Sr", "family": "dipole layers between amorphous silica and largely crystalline hafnia", "design": {"dopant": "Sr", "codopant": "Ca", "share": 75}, "added_cations_1e14_per_cm2": {"Ca": 5.44, "Sr": 1.81}, "method": "Learned potentials made this structure. NEP89 quenched the two films, and PET-MAD relaxed them, and then, with every mass set to 25 u, melted the middle of the stack at 5000 K, held it at 3200 K for 4.5 ps, cooled it to 1400 K in 9 ps and then to 100 K, and relaxed it. r²SCAN at 500 eV (PAW, Γ point, dipole correction) then relaxed it for up to 12 steps, towards 0.12 eV/Å. Atoms tagged 0 stayed where the potentials put them, and those tagged 2 moved as one body. The undoped stacks' and crystalline oxides' values were calculated beforehand in the DFT code, with the same PAW files. A threshold shift is the vacuum step of a blank, which is the same stack with a layer of HfO₂, less this stack's.", "check_against_measurements": "This method missed its check: for six elements, differences between mean shifts were 0.32 V off, where 0.25 was allowed and predicting no change gives 0.44. That supports a large change's direction, and not its size. The other quantities are unchecked. No measured shift was compared for Ca. Measured with Sr alone, in other stacks: the most negative of five caps of unknown dose (Kirsch et al., Applied Physics Letters, 2008), whose shifts were 0.25 to 0.6 V in size (Sivasubramani et al., VLSI Symposium 2007).", "limits": "There is no silicon channel, gate metal or fixed charge, and the layer was put at the interface by hand. The potentials have no explicit long-range electrostatics. PET-MAD's energies favour large dipoles more than r²SCAN's do, so it probably exaggerates differences between layers. The slab's free faces can set its gap. The melt's height is fixed by an assumed volume for each oxide, which the added thickness mostly repeats.", "note": "This is one small glass. Its step scatters from glass to glass by 0.6 to 1.2 V, depending on the layer, so only the mean of many is a prediction. A state's shares are as the DFT code divides it among the atoms, and another division would give other shares.", "zero_of_the_shifts": "The blank only adds HfO₂ to HfO₂, which should shift nothing, yet its vacuum step lies 0.26 ± 0.05 V from that of the stack with no layer, for an unknown cause. So the zero of these shifts is unsure by about that much, and those from the blank were mostly more negative than the measured ones.", "threshold_shift_of_all_cells_V": {"mean": -0.994, "standard_error": 0.088, "cells": 128, "mean_from_the_stack_with_no_layer": -0.729}, "r2SCAN": {"vacuum_step_hafnia_less_silica_eV": -2.253, "slab_gap_eV": 3.348, "highest_filled_state_shares": {"Si": 0.04, "O": 0.95, "Hf": 0.0, "Sr": 0.01, "Ca": 0.0}, "lowest_empty_state_shares": {"Si": 0.0, "O": 0.4, "Hf": 0.6, "Sr": 0.0, "Ca": 0.0}, "threshold_shift_V": 0.278, "largest_force_left_eV_per_angstrom": 0.088, "dopants": {"Ca": {"effective_coordination_number": 4.81, "oxygen_bond_angstrom": 2.347, "share_of_its_oxygens_on_Si": 0.56, "share_of_its_oxygens_on_Hf": 0.68}, "Sr": {"effective_coordination_number": 4.5, "oxygen_bond_angstrom": 2.55, "share_of_its_oxygens_on_Si": 1.0, "share_of_its_oxygens_on_Hf": 0.2}}, "Si_O_Si_bridges": 40, "oxygens_on_one_Si": 16, "O_O_bonds": 0}, "structure_from_the_learned_potentials": {"cell_angstrom": [10.5, 10.5, 29.0], "elements": "Si Si O O O Si O Si Si O O Si O O Si O O O O O O Si O O Si Si Si Si O O O Si O O O O Si O Si O O O O O Si O O O Si O O Si O Si O O Si O O O Si O Si O O O O O Si O Si O O O O Hf O Hf O Hf O O Hf O Hf Hf O O Hf O O O Hf O Hf O Hf O O O Hf O Hf O Hf Hf O Hf O O O O O O O O O O O O Hf O O O O Hf Hf O O Hf O O O Hf Hf Hf O Hf O O Hf O O O Sr Ca Ca Ca Sr O Ca O O O O O O Ca O Ca", "tags": "0110110001000111101101101011110110011101111111001001001110100000110001002121111122221222211212122111112211122121112121212212121212222122211122111111111111111111", "positions_angstrom": [[5.265, 9.789, 6.328], [7.361, 5.903, 9.287], [1.453, 8.618, 10.94], [4.364, 3.748, 6.733], [8.484, 5.434, 10.474], [0.195, 5.57, 12.874], [2.082, 4.79, 7.383], [4.171, 7.804, 8.341], [0.012, 1.104, 7.055], [7.473, 8.484, 12.389], [4.382, 6.175, 8.061], [0.307, 8.926, 6.063], [2.952, 1.602, 7.538], [9.854, 9.578, 12.179], [0.563, 8.53, 12.319], [8.334, 2.006, 12.91], [10.318, 7.138, 12.751], [5.263, 8.869, 7.706], [9.666, 3.089, 11.012], [7.87, 0.173, 10.951], [6.665, 4.502, 8.854], [2.864, 9.364, 10.59], [1.804, 2.922, 9.325], [0.81, 10.486, 6.167], [0.386, 9.445, 16.344], [8.231, 9.89, 6.3], [3.293, 8.808, 13.304], [8.462, 9.181, 11.32], [5.596, 3.499, 13.789], [3.62, 9.674, 11.988], [0.596, 0.721, 8.553], [5.308, 4.561, 14.985], [9.367, 4.579, 13.241], [3.448, 6.298, 5.692], [4.139, 8.991, 5.402], [1.367, 5.261, 13.883], [5.276, 1.847, 13.866], [6.978, 2.651, 10.669], [2.056, 1.378, 8.871], [9.422, 9.796, 15.782], [9.038, 8.4, 9.955], [0.784, 7.881, 16.591], [6.331, 6.952, 9.843], [4.757, 4.085, 10.819], [9.844, 4.565, 10.365], [5.871, 1.079, 15.154], [1.498, 8.148, 5.272], [10.365, 4.466, 8.86], [9.617, 2.983, 12.636], [6.758, 9.815, 5.642], [2.825, 8.132, 7.483], [5.826, 3.454, 9.811], [8.307, 6.558, 8.153], [2.994, 7.885, 5.875], [3.793, 8.28, 9.837], [2.738, 0.343, 9.91], [7.291, 1.479, 11.697], [8.932, 0.849, 6.692], [3.666, 1.833, 13.884], [9.318, 9.075, 5.374], [3.603, 5.219, 6.953], [0.397, 2.699, 6.944], [4.455, 2.186, 7.34], [5.073, 0.924, 6.502], [5.964, 1.117, 12.566], [0.571, 5.151, 11.32], [5.297, 2.321, 8.738], [10.45, 8.149, 7.482], [1.056, 3.74, 8.053], [1.504, 10.468, 15.84], [9.045, 8.014, 8.311], [8.076, 9.159, 7.733], [2.157, 5.652, 23.668], [3.927, 9.944, 17.888], [9.153, 5.652, 23.665], [5.702, 8.722, 18.116], [6.098, 8.358, 16.134], [3.711, 5.894, 19.661], [0.792, 4.561, 17.868], [7.434, 0.614, 19.648], [9.146, 2.842, 23.724], [2.152, 0.401, 23.674], [0.404, 1.693, 23.302], [0.408, 0.44, 21.718], [5.442, 3.454, 18.242], [9.159, 9.531, 22.205], [9.158, 0.403, 23.676], [0.403, 3.166, 21.916], [3.905, 6.941, 23.3], [5.726, 1.826, 19.487], [4.075, 9.285, 14.626], [5.654, 8.091, 23.727], [7.659, 5.624, 19.487], [5.65, 0.401, 23.661], [2.38, 8.518, 18.168], [7.412, 0.434, 21.718], [2.156, 4.279, 22.197], [9.339, 4.331, 20.099], [2.103, 4.524, 20.127], [3.709, 4.645, 18.085], [2.177, 3.19, 18.541], [5.61, 9.817, 20.048], [9.15, 4.277, 22.198], [7.391, 5.688, 21.718], [0.209, 5.783, 19.565], [3.917, 0.644, 19.574], [2.156, 1.754, 19.948], [5.648, 4.281, 22.201], [2.157, 2.844, 23.725], [3.946, 7.304, 13.235], [2.155, 8.094, 23.726], [0.462, 9.705, 18.063], [2.237, 9.73, 19.955], [9.057, 1.745, 19.253], [7.409, 8.412, 21.915], [9.16, 9.875, 20.093], [5.65, 5.649, 23.679], [1.836, 6.928, 19.225], [3.893, 0.432, 21.713], [7.405, 3.801, 18.449], [5.656, 9.523, 22.197], [5.647, 2.842, 23.725], [9.223, 6.984, 19.944], [3.906, 8.408, 21.907], [4.202, 7.679, 19.094], [3.9, 1.692, 23.294], [9.437, 3.405, 18.006], [3.902, 3.156, 21.9], [5.558, 4.816, 19.91], [7.404, 6.941, 23.302], [0.408, 8.412, 21.905], [0.409, 5.689, 21.713], [7.397, 3.162, 21.906], [0.344, 0.619, 19.542], [0.408, 6.945, 23.296], [2.156, 9.53, 22.199], [3.909, 5.685, 21.716], [4.652, 7.322, 15.211], [0.46, 2.439, 13.277], [6.855, 7.194, 18.606], [7.4, 1.695, 23.296], [9.16, 8.092, 23.728], [3.783, 2.095, 17.891], [3.346, 7.461, 16.659], [5.957, 6.456, 12.0], [7.229, 9.807, 14.645], [8.924, 8.388, 18.241], [3.666, 0.638, 15.864], [2.735, 3.48, 12.314], [9.144, 3.109, 16.123], [8.146, 4.978, 15.62], [5.933, 3.941, 16.338], [9.033, 5.588, 17.812], [7.277, 10.002, 18.034], [6.218, 5.909, 14.639], [1.663, 8.798, 13.498], [3.869, 5.236, 15.173], [1.802, 5.842, 15.994], [0.623, 2.01, 17.915], [10.425, 1.514, 15.224]]}, "structure_after_r2SCAN": {"cell_angstrom": [10.5, 10.5, 29.0], "elements": "Si Si O O O Si O Si Si O O Si O O Si O O O O O O Si O O Si Si Si Si O O O Si O O O O Si O Si O O O O O Si O O O Si O O Si O Si O O Si O O O Si O Si O O O O O Si O Si O O O O Hf O Hf O Hf O O Hf O Hf Hf O O Hf O O O Hf O Hf O Hf O O O Hf O Hf O Hf Hf O Hf O O O O O O O O O O O O Hf O O O O Hf Hf O O Hf O O O Hf Hf Hf O Hf O O Hf O O O Sr Ca Ca Ca Sr O Ca O O O O O O Ca O Ca", "tags": "0110110001000111101101101011110110011101111111001001001110100000110001002121111122221222211212122111112211122121112121212212121212222122211122111111111111111111", "positions_angstrom": [[5.265, 9.789, 6.328], [7.37, 5.896, 9.274], [1.511, 8.571, 10.964], [4.364, 3.748, 6.733], [8.482, 5.417, 10.485], [0.332, 5.481, 12.858], [2.082, 4.79, 7.383], [4.171, 7.804, 8.341], [0.012, 1.104, 7.055], [7.603, 8.438, 12.389], [4.382, 6.175, 8.061], [0.307, 8.926, 6.063], [2.952, 1.602, 7.538], [9.96, 9.487, 12.26], [0.671, 8.424, 12.358], [8.502, 1.889, 12.825], [10.412, 7.044, 12.812], [5.263, 8.869, 7.706], [9.72, 3.081, 10.96], [8.064, 0.104, 10.874], [6.665, 4.502, 8.854], [2.901, 9.364, 10.605], [1.815, 2.924, 9.316], [0.81, 10.486, 6.167], [0.851, 9.222, 16.247], [8.231, 9.89, 6.3], [3.446, 8.65, 13.27], [8.594, 9.123, 11.313], [6.027, 3.311, 13.716], [3.67, 9.631, 12.012], [0.596, 0.721, 8.553], [5.665, 4.376, 14.878], [9.541, 4.447, 13.248], [3.448, 6.298, 5.692], [4.139, 8.991, 5.402], [1.546, 5.145, 13.812], [5.578, 1.697, 13.793], [7.111, 2.564, 10.562], [2.056, 1.378, 8.871], [9.853, 9.486, 15.722], [9.135, 8.344, 9.955], [1.297, 7.665, 16.489], [6.356, 6.949, 9.847], [4.916, 4.019, 10.897], [9.862, 4.574, 10.358], [6.227, 0.853, 15.011], [1.498, 8.148, 5.272], [10.365, 4.466, 8.86], [9.774, 2.882, 12.561], [6.758, 9.815, 5.642], [2.825, 8.132, 7.483], [5.912, 3.4, 9.807], [8.307, 6.558, 8.153], [2.994, 7.885, 5.875], [3.814, 8.294, 9.829], [2.729, 0.348, 9.939], [7.448, 1.401, 11.595], [8.932, 0.849, 6.692], [3.975, 1.785, 13.945], [9.318, 9.075, 5.374], [3.603, 5.219, 6.953], [0.397, 2.699, 6.944], [4.455, 2.186, 7.34], [5.073, 0.924, 6.502], [6.109, 1.003, 12.416], [0.61, 5.152, 11.278], [5.297, 2.321, 8.738], [10.45, 8.149, 7.482], [1.056, 3.74, 8.053], [1.874, 10.323, 15.718], [9.045, 8.014, 8.311], [8.076, 9.159, 7.733], [2.66, 5.334, 23.558], [4.383, 9.647, 17.791], [9.655, 5.333, 23.554], [6.173, 8.412, 17.983], [6.416, 8.174, 15.981], [4.196, 5.595, 19.553], [1.287, 4.262, 17.773], [7.922, 0.29, 19.535], [9.648, 2.524, 23.614], [2.654, 0.083, 23.564], [0.906, 1.375, 23.192], [0.91, 0.121, 21.608], [5.926, 3.171, 18.14], [9.662, 9.212, 22.094], [9.66, 0.084, 23.566], [0.906, 2.848, 21.806], [4.407, 6.623, 23.19], [6.24, 1.524, 19.375], [4.253, 9.071, 14.599], [6.157, 7.773, 23.617], [8.15, 5.329, 19.353], [6.153, 0.083, 23.55], [2.846, 8.223, 18.097], [7.915, 0.116, 21.608], [2.658, 3.961, 22.087], [9.824, 4.021, 19.982], [2.599, 4.215, 20.029], [4.188, 4.347, 17.993], [2.671, 2.883, 18.456], [6.106, 9.504, 19.937], [9.653, 3.958, 22.088], [7.893, 5.37, 21.608], [0.694, 5.474, 19.461], [4.422, 0.339, 19.472], [2.668, 1.45, 19.864], [6.15, 3.963, 22.091], [2.66, 2.525, 23.615], [4.127, 7.163, 13.127], [2.657, 7.775, 23.616], [0.964, 9.452, 17.967], [2.728, 9.422, 19.874], [9.518, 1.443, 19.139], [7.912, 8.094, 21.805], [9.656, 9.569, 19.982], [6.152, 5.331, 23.569], [2.321, 6.625, 19.151], [4.395, 0.114, 21.603], [7.892, 3.521, 18.288], [6.158, 9.205, 22.087], [6.15, 2.523, 23.615], [9.705, 6.684, 19.813], [4.408, 8.09, 21.797], [4.7, 7.377, 19.01], [4.402, 1.374, 23.184], [9.933, 3.097, 17.876], [4.404, 2.838, 21.789], [6.059, 4.519, 19.797], [7.906, 6.623, 23.192], [0.91, 8.094, 21.795], [0.912, 5.371, 21.603], [7.9, 2.843, 21.796], [0.821, 0.337, 19.45], [0.91, 6.627, 23.186], [2.659, 9.211, 22.089], [4.412, 5.367, 21.606], [4.952, 7.139, 15.076], [0.658, 2.323, 13.102], [7.353, 6.875, 18.412], [7.903, 1.377, 23.186], [9.662, 7.773, 23.618], [4.284, 1.797, 17.815], [3.797, 7.11, 16.624], [6.183, 6.296, 11.981], [7.616, 9.574, 14.539], [9.416, 8.092, 18.097], [4.052, 0.443, 15.817], [2.972, 3.434, 12.366], [9.589, 2.799, 16.006], [8.489, 4.669, 15.562], [6.297, 3.768, 16.24], [9.541, 5.286, 17.687], [7.756, 9.679, 17.918], [6.552, 5.744, 14.573], [1.815, 8.615, 13.512], [4.193, 4.999, 14.964], [2.158, 5.572, 15.912], [1.103, 1.726, 17.869], [10.742, 1.191, 14.947]]}, "run_times": ["melt and quench of 2 cells with the learned potential PET-MAD, 64 runs (160 atoms): 1,913 to 5,039 s each on 4 vCPUs (AMD EPYC, Intel Xeon).", "r²SCAN relaxation, 128 runs (160 atoms): 140 to 830 s each on 16 vCPUs (AMD EPYC, Intel Xeon).", "HSE06 single point, 4 runs (160 atoms): 437 to 638 s each on 16 vCPUs (AMD EPYC)."]}